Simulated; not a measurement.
{"layers_of": "CHC", "formula": "C2H", "series": "Only the coverage changes.", "face": "Ir(100)", "about": "Part of a network of reactions for the thermal atomic layer deposition of Ir on itself. The slab was cut from the crystal at rev-vdW-DF2's lattice (a = 3.859 Å), and is 7.7 Å thick, with its lowest 60% of atoms held. In rev-vdW-DF2 its surface energy is 22% above that of the lowest face that was tried, (111). In rev-vdW-DF2's tests of this slab with Cl, CO and an adatom, a finer k-mesh than the energies' moved an energy of adsorption by up to 0.009 eV (0.5%), a wider cell (where the site was the same) by 0.02 eV (0.9%), and more held layers by 0.06 eV (3.3%), where the percentages are of those energies' mean size. This face is as it was cut. A real clean Ir(100) takes on a denser, nearly hexagonal top layer, which many adsorbates undo, and which wasn't calculated.", "method": "Plane-wave PAW DFT in our DFT code. rev-vdW-DF2 made the structures and vibrations, from starts that learned potentials proposed, and r²SCAN+rVV10, optB88-vdW and RPBE are single points on those structures. optB88-vdW is close kin to rev-vdW-DF2, so their agreement shows little. RPBE has no dispersion, so it binds large fragments too weakly, to the slab and to each other. A star marks what is adsorbed. Energies are electronic, with no zero-point energy unless they say so. PET-MAD ran with D3 dispersion. The slab is Ir80, with its lowest 48 atoms held, in a cell of 1.19 nm² by 25 Å, with a dipole correction. Its k-mesh is 2×2 shifted for structures and 3×3 shifted for energies, which are extrapolated from a Gaussian smearing of 0.2 eV. Each energy had a search for lower electronic states. rev-vdW-DF2's also tested for a magnet, and the other methods have spin only where it found one. Each layer is the lowest that was found with every copy whole and touching the slab, and with no atom of the slab over about 1.8 Å from its site. It has to repeat with the cell, so an order that doesn't fit is missed. Copies may not come within bonding distance, of about 1.25 single bonds, except by metal, Si or B atoms, or as bare P. Nothing here tests a layer against breaking up, or against a compound of the film.", "known_errors": ["Against 9 binding energies of H, O and small molecules on Ru, Rh and Ir, derived from measurements, the mean absolute error was 0.33 eV (29% of the mean size) in rev-vdW-DF2, 0.49 (43%) in r²SCAN+rVV10, 0.33 (29%) in optB88-vdW and 0.29 (25%) in RPBE. In rev-vdW-DF2, all of them were too strong. RPBE's error is mostly that of NH₃ and two alkanes, which it binds too weakly or not at all. In rev-vdW-DF2, 7 differences between them of over 0.2 eV (0.61 on average) were 25% off, and 100% had the right sign. So rev-vdW-DF2 missed our pass mark (0.2 eV and 25%, with differences under 50% off and 85% right in sign). Trends between faces are barely tested. No measured case had a halogen, a precursor or a large ligand, or was on Mo or a compound.", "Against the 7 densest layers seen in vacuum on Ru and Rh, the mean absolute error was 0.10 of a layer (17% of the mean size) in rev-vdW-DF2, 0.14 (23%) in r²SCAN+rVV10, 0.10 (17%) in optB88-vdW and 0.08 (14%) in RPBE. Ours end where one more molecule binds by under 30 kT, partly at assumed temperatures, and Cl's and Br's were 56% and 31% too dense in rev-vdW-DF2, though slow sticking may limit the measured ones. Against 2 measured falls of binding with coverage on Ru, the mean absolute error was 0.18 eV (41% of the mean size) in rev-vdW-DF2, 0.15 (34%) in r²SCAN+rVV10, 0.18 (40%) in optB88-vdW and 0.07 (16%) in RPBE. So rev-vdW-DF2 met our pass mark (20% in the layers, and 0.2 eV and 50% in the falls). No measured case was of a large ligand, or on Mo or a compound.", "For 42 random fragments and faces, a search twice as long from another seed differed by 0.010 eV a copy on average over 216 counts (4% of their mean change with coverage), and 0.24 at worst, where no atom of the slab had moved by over 0.8 Å. Where one had, it was 0.037 eV a copy on average over 69 counts (11% of their mean change with coverage), and 0.23 at worst.", "In 54 random cases with no spin in the narrower cells, VASP's r²SCAN+rVV10 gave the changes in a copy's mean energy with coverage within 0.011 eV of this program's on average (2.4% of their mean size), and 0.05 eV at worst."], "search": "At each count the learned potential PET-MAD began 80 to 96 relaxations, of ordered and random arrangements and of changes to the lowest. Another learned potential also ranked the lowest, with short anneals. DFT relaxed up to 4 of each count, and a lower one may exist.", "reaction": "2 CH4(g) → CHC* + 3.5 H2(g)", "how_to_read": "A further copy's energy is the mean for those added since the row before. Structures have z from the clean slab's highest atom. Distances between copies leave out H. Only the last listed copy vibrates, with everything else still, and it needn't be a typical one.", "clean_face_in_rev-vdW-DF2": {"sides_Å": [[10.91, 0.0], [0.0, 10.91]], "repeats_of_its_smallest_cell": 16, "work_function_eV": 5.81, "highest_atoms_Å": "Ir 1.36 1.36 -1.82; Ir 1.36 4.09 -1.82; Ir 1.36 6.82 -1.82; Ir 1.36 9.55 -1.82; Ir 4.09 1.36 -1.82; Ir 4.09 4.09 -1.82; Ir 4.09 6.82 -1.82; Ir 4.09 9.55 -1.82; Ir 6.82 1.36 -1.82; Ir 6.82 4.09 -1.82; Ir 6.82 6.82 -1.82; Ir 6.82 9.55 -1.82; Ir 9.55 1.36 -1.82; Ir 9.55 4.09 -1.82; Ir 9.55 6.82 -1.82; Ir 9.55 9.55 -1.82; Ir 0.00 0.00 0.00; Ir 0.00 2.73 0.00; Ir 0.00 5.46 0.00; Ir 0.00 8.19 0.00; Ir 2.73 0.00 0.00; Ir 2.73 2.73 0.00; Ir 2.73 5.46 0.00; Ir 2.73 8.19 0.00; Ir 5.46 0.00 0.00; Ir 5.46 2.73 0.00; Ir 5.46 5.46 0.00; Ir 5.46 8.19 0.00; Ir 8.19 0.00 0.00; Ir 8.19 2.73 0.00; Ir 8.18 5.46 0.00; Ir 8.19 8.19 0.00"}, "layers": [{"copies": 1, "per_nm²": 0.8, "each_further_copy_eV": {"rev-vdW-DF2": 1.64, "r²SCAN+rVV10": 1.77, "optB88-vdW": 1.74, "RPBE": 2.34, "range": "0.70 eV, 37% of their mean size (0.13 eV without RPBE)", "signs": "agree"}, "in_rev-vdW-DF2": {"copies_by_their_bonds": {"C to 2 Ir (×2)": 1}, "bonds_to_the_slab_Å": {"C–Ir": "1.99 to 2.11"}, "mean_bader_charge_e": -0.43, "work_function_eV": 5.56, "largest_move_of_a_slab_atom_Å": 0.09, "the_last_copy's_wavenumbers_cm-1": "225 326 398 483 516 692 944 1195 3082", "structure_Å": "C 6.82 6.38 1.19; C 6.82 7.73 1.59; H 6.82 8.16 2.59"}}, {"copies": 4, "per_nm²": 3.4, "each_further_copy_eV": {"rev-vdW-DF2": 1.66, "r²SCAN+rVV10": 1.79, "optB88-vdW": 1.77, "RPBE": 2.38, "range": "0.72 eV, 38% of their mean size (0.13 eV without RPBE)", "signs": "agree"}, "mean_of_all_copies_eV": {"rev-vdW-DF2": 1.66, "r²SCAN+rVV10": 1.78, "optB88-vdW": 1.76, "RPBE": 2.37}, "in_rev-vdW-DF2": {"copies_by_their_bonds": {"C to 2 Ir (×2)": 4}, "bonds_to_the_slab_Å": {"C–Ir": "2.00 to 2.11"}, "to_the_nearest_other_copy_Å": "4.13", "mean_bader_charge_e": -0.45, "work_function_eV": 4.9, "largest_move_of_a_slab_atom_Å": 0.08, "the_last_copy's_wavenumbers_cm-1": "218 331 399 485 513 690 937 1190 3084", "structure_Å": "C 3.68 9.55 1.18; C 5.03 9.55 1.58; H 5.46 9.55 2.59; C 0.95 4.09 1.18; C 2.30 4.09 1.58; H 2.73 4.09 2.59; C 9.13 9.55 1.18; C 10.48 9.55 1.58; H 10.91 9.55 2.59; C 6.41 4.09 1.18; C 7.75 4.09 1.58; H 8.19 4.09 2.59"}}, {"copies": 6, "per_nm²": 5.0, "each_further_copy_eV": {"rev-vdW-DF2": 2.02, "r²SCAN+rVV10": 2.15, "optB88-vdW": 2.13, "RPBE": 2.79, "range": "0.77 eV, 34% of their mean size (0.13 eV without RPBE)", "signs": "agree"}, "mean_of_all_copies_eV": {"rev-vdW-DF2": 1.78, "r²SCAN+rVV10": 1.91, "optB88-vdW": 1.89, "RPBE": 2.51}, "in_rev-vdW-DF2": {"copies_by_their_bonds": {"C to 2 Ir; C to 3 Ir": 4, "C to 2 Ir (×2)": 2}, "bonds_to_the_slab_Å": {"C–Ir": "1.95 to 2.50"}, "to_the_nearest_other_copy_Å": "3.00", "mean_bader_charge_e": -0.45, "work_function_eV": 4.41, "largest_move_of_a_slab_atom_Å": 0.22, "the_last_copy_is_bonded": "C to 2 Ir; C to 3 Ir", "the_last_copy's_wavenumbers_cm-1": "236 384 402 514 541 739 954 1210 3075", "structure_Å": "C 6.66 1.78 1.23; C 6.70 0.42 1.61; H 6.69 -0.02 2.61; C 6.66 7.24 1.23; C 6.70 5.88 1.61; H 6.69 5.44 2.61; C 9.55 9.05 1.29; C 9.55 10.41 1.65; H 9.55 10.84 2.65; C 9.55 3.59 1.29; C 9.55 4.96 1.65; H 9.55 5.39 2.65; C 1.52 1.78 1.23; C 1.49 0.42 1.61; H 1.50 -0.02 2.61; C 1.52 7.23 1.23; C 1.49 5.88 1.61; H 1.50 5.44 2.61"}}, {"copies": 8, "per_nm²": 6.7, "each_further_copy_eV": {"rev-vdW-DF2": 2.52, "r²SCAN+rVV10": 2.67, "optB88-vdW": 2.67, "RPBE": 3.28, "range": "0.76 eV, 27% of their mean size (0.15 eV without RPBE)", "signs": "agree"}, "mean_of_all_copies_eV": {"rev-vdW-DF2": 1.96, "r²SCAN+rVV10": 2.1, "optB88-vdW": 2.08, "RPBE": 2.7}, "in_rev-vdW-DF2": {"copies_by_their_bonds": {"C to 2 Ir; C to 4 Ir": 5, "C to 2 Ir (×2)": 2, "C to 2 Ir; C to 3 Ir": 1}, "bonds_to_the_slab_Å": {"C–Ir": "1.97 to 2.50"}, "to_the_nearest_other_copy_Å": "2.89 to 3.08", "mean_bader_charge_e": -0.45, "work_function_eV": 3.8, "largest_move_of_a_slab_atom_Å": 0.19, "the_last_copy_is_bonded": "C to 2 Ir; C to 4 Ir", "the_last_copy's_wavenumbers_cm-1": "228 417 465 472 528 736 925 1256 3081", "structure_Å": "C 6.83 1.72 1.24; C 6.79 0.39 1.66; H 6.80 -0.05 2.67; C 6.83 7.18 1.24; C 6.79 5.85 1.66; H 6.80 5.41 2.66; C 9.55 9.10 1.28; C 9.55 10.46 1.65; H 9.55 10.90 2.65; C 9.55 3.64 1.28; C 9.55 5.00 1.65; H 9.55 5.44 2.65; C 1.36 1.72 1.24; C 1.40 0.39 1.66; H 1.38 -0.04 2.67; C 1.36 7.18 1.24; C 1.40 5.84 1.66; H 1.38 5.41 2.67; C 4.09 4.39 1.20; C 4.09 3.08 1.68; H 4.09 2.66 2.69; C 4.09 9.84 1.20; C 4.09 8.53 1.68; H 4.09 8.12 2.69"}}, {"copies": 9, "per_nm²": 7.6, "each_further_copy_eV": {"rev-vdW-DF2": 4.39, "r²SCAN+rVV10": 4.67, "optB88-vdW": 4.57, "RPBE": 5.34, "range": "0.95 eV, 20% of their mean size (0.28 eV without RPBE)", "signs": "agree"}, "mean_of_all_copies_eV": {"rev-vdW-DF2": 2.23, "r²SCAN+rVV10": 2.38, "optB88-vdW": 2.36, "RPBE": 3.0}, "in_rev-vdW-DF2": {"copies_by_their_bonds": {"C to 2 Ir; C to 4 Ir": 6, "C to 2 Ir (×2)": 2, "C to 2 Ir; C to 3 Ir": 1}, "bonds_to_the_slab_Å": {"C–Ir": "1.95 to 2.49"}, "to_the_nearest_other_copy_Å": "2.73 to 3.03", "mean_bader_charge_e": -0.45, "work_function_eV": 3.6, "largest_move_of_a_slab_atom_Å": 0.33, "the_last_copy_is_bonded": "C to 2 Ir; C to 4 Ir", "the_last_copy's_wavenumbers_cm-1": "340 402 468 499 533 740 895 1319 3095", "structure_Å": "C 4.69 4.15 1.42; C 3.30 4.16 1.74; H 2.89 4.18 2.76; C 6.95 6.55 1.24; C 6.89 7.88 1.69; H 6.93 8.30 2.69; C 1.28 0.89 1.25; C 1.27 2.21 1.71; H 1.20 2.58 2.73; C 4.09 6.80 1.10; C 4.08 8.04 1.72; H 4.08 8.40 2.75; C 1.28 6.53 1.25; C 1.28 7.86 1.67; H 1.24 8.30 2.67; C 6.93 1.77 1.29; C 6.84 0.41 1.66; H 6.87 -0.03 2.66; C 9.55 9.20 1.20; C 9.55 10.52 1.66; H 9.56 10.95 2.66; C 9.56 3.75 1.24; C 9.55 5.07 1.68; H 9.54 5.49 2.69; C 4.09 1.49 1.11; C 4.05 0.25 1.72; H 4.06 -0.11 2.75"}}, {"copies": 10, "per_nm²": 8.4, "each_further_copy_eV": {"rev-vdW-DF2": 5.11, "r²SCAN+rVV10": 5.47, "optB88-vdW": 5.13, "RPBE": 6.0, "range": "0.89 eV, 16% of their mean size (0.36 eV without RPBE)", "signs": "agree"}, "mean_of_all_copies_eV": {"rev-vdW-DF2": 2.52, "r²SCAN+rVV10": 2.69, "optB88-vdW": 2.64, "RPBE": 3.3}, "in_rev-vdW-DF2": {"copies_by_their_bonds": {"C to 2 Ir; C to 4 Ir": 6, "C to 2 Ir; C to 3 Ir": 2, "C to 2 Ir (×2)": 1, "C to 2 Ir": 1}, "bonds_to_the_slab_Å": {"C–Ir": "1.94 to 2.50"}, "to_the_nearest_other_copy_Å": "2.71 to 2.83", "mean_bader_charge_e": -0.44, "work_function_eV": 3.64, "largest_move_of_a_slab_atom_Å": 0.32, "the_last_copy_is_bonded": "C to 2 Ir; C to 3 Ir", "the_last_copy's_wavenumbers_cm-1": "262 481 518 571 596 794 980 1204 3047", "structure_Å": "C 6.83 4.18 1.09; C 6.83 2.92 1.68; H 6.83 2.54 2.70; C 7.38 6.86 1.42; C 5.99 6.85 1.74; H 5.57 6.84 2.76; C 0.91 6.98 1.34; C 2.26 6.93 1.72; H 2.69 7.02 2.72; C 9.65 9.32 1.20; C 9.57 10.64 1.67; H 9.62 11.06 2.67; C 1.37 10.88 1.73; C 1.36 10.76 2.97; H 1.33 10.58 4.03; C 4.11 4.40 1.29; C 4.10 3.05 1.66; H 4.09 2.60 2.66; C 6.80 9.49 1.10; C 6.81 10.74 1.70; H 6.81 11.11 2.73; C 4.00 9.30 1.19; C 4.06 10.61 1.66; H 4.01 11.03 2.67; C 1.38 4.20 1.13; C 1.37 2.93 1.68; H 1.37 2.48 2.67; C 9.58 4.45 1.31; C 9.56 3.08 1.65; H 9.58 2.62 2.65"}}, {"copies": 12, "per_nm²": 10.1, "mean_of_all_copies_eV": {"rev-vdW-DF2": 2.97, "r²SCAN+rVV10": 3.18, "optB88-vdW": 3.0, "RPBE": 3.67}, "in_rev-vdW-DF2": {"copies_by_their_bonds": {"C to 2 Ir; C to 3 Ir": 7, "C to 2 Ir": 2, "C to 1 Ir": 2, "C to 2 Ir; C to 4 Ir": 1}, "bonds_to_the_slab_Å": {"C–Ir": "1.92 to 2.47"}, "to_the_nearest_other_copy_Å": "2.61 to 2.76", "mean_bader_charge_e": -0.37, "work_function_eV": 4.26, "largest_move_of_a_slab_atom_Å": 1.44, "the_last_copy_is_bonded": "C to 2 Ir; C to 3 Ir", "the_last_copy's_wavenumbers_cm-1": "288 468 488 525 590 789 984 1285 3058", "structure_Å": "C 7.16 5.49 1.99; C 7.50 5.50 3.18; H 7.94 5.49 4.16; C 1.07 5.96 2.45; C 1.38 6.25 3.59; H 1.68 6.52 4.58; C 4.33 -0.05 2.94; C 4.95 -0.10 4.00; H 5.52 -0.11 4.90; C 9.31 3.84 1.14; C 10.55 3.83 1.79; H 10.83 3.55 2.81; C 1.20 9.42 1.10; C 2.29 9.31 1.96; H 2.38 8.76 2.90; C 6.36 9.54 1.21; C 7.60 9.49 1.81; H 7.84 9.30 2.86; C 9.82 6.62 1.13; C 9.63 7.86 1.67; H 9.78 8.30 2.65; C 9.86 0.03 2.11; C 10.27 0.07 3.28; H 10.82 0.08 4.19; C 6.43 1.48 1.20; C 7.68 1.51 1.79; H 7.98 1.78 2.81; C 3.68 6.93 1.15; C 4.94 6.96 1.73; H 5.25 7.18 2.76; C 1.21 1.47 1.09; C 2.28 1.55 1.98; H 2.35 2.02 2.96; C 4.64 4.11 1.24; C 3.31 4.08 1.62; H 2.86 4.20 2.61"}}], "denser_layers": "The search stopped once further copies bound over 3.5 eV more weakly than a lone one on PET-MAD. Beyond 10 in the cell further copies bind over 3.5 eV more weakly than a lone one in rev-vdW-DF2, so those rows are forced packings. A real layer may saturate well before that, or take up more by rebuilding the face further.", "whether_the_methods_agree_on_further_copies": {"margin_eV": 0.05, "on_each_member's_sign": {"agree": 6, "disagree": 0}, "on_each_pair's_order": {"agree": 14, "disagree": 0, "too_close_to_tell": 1}}, "doubts": ["Some of these results are doubtful; see the notes after them."], "notes_on_the_results": {"doubts": ["With 12 in the cell, atoms of the slab move by up to 1.4 Å, which the listed structures don't show. So those energies include a lifting of atoms or a rebuilding of the face, which wasn't searched for itself. They can lie several eV a cell above the lowest, so no further copy's energy is listed between such a row and the next."]}, "run_times": ["a search for a fragment's layers with the learned potential PET-MAD (116 atoms): 1,898 s on 16 vCPUs (AMD EPYC).", "anneals by molecular dynamics, and relaxations with a learned potential, and not DFT, 7 runs (83 to 116 atoms): 111 to 132 s each on one shared H100.", "relaxations with a learned potential, and not DFT, 7 runs (83 to 116 atoms): 1 to 2 s each on one shared H100.", "rev-vdW-DF2 relaxation of a slab in our DFT code, 27 runs (80 to 116 atoms): 58 to 692 s each on 16 vCPUs (AMD EPYC, Intel Xeon).", "rev-vdW-DF2 single point on a slab in our DFT code, with a search for lower electronic states, 9 runs (80 to 116 atoms): 29 to 1,826 s each on 16 vCPUs (AMD EPYC, Intel Xeon).", "r²SCAN+rVV10 single point on a slab in our DFT code, with a search for lower electronic states, 8 runs (80 to 116 atoms): 193 to 824 s each on 16 vCPUs (AMD EPYC, Intel Xeon).", "optB88-vdW single point on a slab in our DFT code, with a search for lower electronic states, 8 runs (80 to 116 atoms): 49 to 304 s each on 16 vCPUs (AMD EPYC, Intel Xeon).", "RPBE single point on a slab in our DFT code, with a search for lower electronic states, 8 runs (80 to 116 atoms): 48 to 125 s each on 16 vCPUs (AMD EPYC, Intel Xeon).", "rev-vdW-DF2 force constants of an adsorbate by finite differences in our DFT code, 7 runs (83 to 116 atoms): 351 to 688 s each on 16 vCPUs (AMD EPYC, Intel Xeon)."]}